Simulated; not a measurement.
{"formula": "FrRbH2", "space_group": "P4/mmm", "property": "refractive index and optical absorption", "method": {"name": "r²SCAN+rVV10 by independent particles, moved to HSE06's gap, without excitons, local fields, phonons or spin–orbit coupling", "program": "dft", "known_error": "In our tests on 54 crystals with direct gaps over 1.2 eV, it missed the refractive index measured below the gap by 3% on average, while Abbe numbers were about a quarter too high, and absorption near the edge was often only half the measured."}, "notes": ["The onsets share the error of HSE06's gap. In our tests on 150 semiconductors to which it gave 1 to 4 eV, HSE06 missed the measured gap by 0.3 eV on average, and was up to about 1 eV too narrow in ionic ones.", "The remaining notes are on the crystal's structure and ground state.", "Nearly all the compounds of Fr from which the hull is built are copies of like elements' compounds, so a missing competing phase is likelier than usual.", "The gap in r²SCAN+rVV10 is typically 20 to 30% too narrow, by our tests."], "caution": "Some of these results are doubtful; see the notes after them.", "structure": {"cell": {"a": 4.395, "c": 6.248}, "sites": [["Fr", "1a", 0, 0, 0], ["Rb", "1d", 0.5, 0.5, 0.5], ["H", "1b", 0, 0, 0.5], ["H", "1c", 0.5, 0.5, 0]], "relaxed_in": "r²SCAN+rVV10", "starting_structure": "a guess, made by putting other elements into another crystal's structure, with its cell estimated from like compounds, by learned potentials and a fit to DFT's volumes"}, "values": {"refractive_index_at_long_wavelengths": 1.71, "electronic_permittivity": 2.93, "refractive_index_at_589_nm": 1.78, "refractive_index_at_589_nm_by_polarisation": {"across c": 1.78, "along c": 1.77}, "birefringence_at_long_wavelengths": 0.007, "birefringence_at_589_nm": 0.008, "abbe_number": 12, "onset_of_direct_absorption_at_1_per_μm_eV": 3.16, "onset_above_band_gap_eV": 0.37, "onset_of_direct_absorption_at_10_per_μm_eV": 3.79, "direct_absorption_at_589_nm_per_μm": 0, "efficiency_of_an_ideal_solar_cell_0.5_μm_thick_by_direct_absorption_percent": 4.5}, "ground_state": {"method": "r²SCAN+rVV10", "program": "dft", "energy_above_hull_meV_per_atom": 25, "magnetic_order": "none"}, "notes_on_the_results": {"notes": ["Every transition is moved up by 0.65 eV, which makes the least direct gap 2.79 eV, as in HSE06. That is also its band gap.", "The transition across r²SCAN+rVV10's least direct gap, at R, is weak: its Kane energy 2|p|²/m is 0.25 eV, as a mean over polarisations (0.00 across c and 0.75 along c). The first transition at that point whose mean Kane energy is 1 eV or more lies 0.50 eV higher.", "Direct absorption that is under 1 per μm, but can still matter in a thick piece, begins at the least direct gap of 2.79 eV.", "Some polarisation reaches 1 per μm at 2.83 eV, and at 3.20 eV all of them do, a spread of 0.37 eV. By axis, it is first reached at 3.20 eV across c and 2.83 eV along c.", "Up to 10 eV, the mean ε₂, smoothed by 0.1 eV, has peaks of 2.0 at 5.1 eV, 2.6 at 6.7 eV and 3.2 at 7.6 eV.", "Sunlight (AM1.5G) offers 3.2 mA/cm² above the band gap of 2.79 eV, of which a film 500 nm thick on a mirror, with no reflection at its front, absorbs 2.0. With only the radiative loss of a perfect absorber with that gap, a film's efficiency would be 4.5%.", "Spin–orbit coupling, which is left out, narrows the least direct gap by 0.09 eV, and may move the onsets by as much. The Abbe number would be lower, with the edge so near to blue light."]}, "run_times": {"this_property": ["HSE06 single point with band energies (4 atoms, 72 k-points, bands at 2 k-points): 3 s on 16 vCPUs (AMD EPYC).", "r²SCAN+rVV10 single point with independent-particle optics, 2 runs (4 atoms, 150 k-points): 5 s (1 k-point for the optics, 9 empty bands) and 12 s (22 empty bands, k·p interpolation between the k-points) on 4 vCPUs (AMD EPYC).", "Together these used 1.9 vCPU-minutes."]}}